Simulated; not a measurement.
{"formula": "Ba3S2", "space_group": "R-3m", "property": "plasma frequency and Fermi velocity", "method": {"name": "r²SCAN+rVV10", "program": "The DFT code and BoltzTraP2 26.3.1", "known_error": "In our tests on 28 metals, its plasma frequencies missed the measured ones by 13% in the median and were mostly too high, most of all in the magnets Fe and FeSn, at 1.7 and 2.6 times the measured."}, "notes": ["BoltzTraP2 interpolated the bands from 392 irreducible k-points. The sums over the Fermi surface are at 300 K, without spin–orbit coupling, averaged over magnetic domains. The plasma frequency is Drude's, unscreened. All electrons are taken to have one mean free path λ, which isn't calculated. Correlations that make electrons heavier are left out.", "These are the figures of the magnetic order that is given, and can change much with that order."], "caution": "The crystal's structure or ground state is in some doubt; see the notes after the results.", "structure": {"cell": {"a": 4.5, "c": 34.226}, "sites": [["Ba", "3a", 0, 0, 0], ["Ba", "6c", 0, 0, 0.2267], ["S", "6c", 0, 0, 0.388]], "relaxed_in": "r²SCAN+rVV10", "starting_structure": "a calculated one from the Alexandria database"}, "values": {"plasma_frequency_eV": 1.65, "rms_fermi_velocity_1e5_m_per_s": 2.65, "resistivity_times_mean_free_path_1e-16_ohm_m2": 49.2, "lowest_plasma_frequency_eV": 0.91, "highest_plasma_frequency_eV": 1.91, "resistivity_times_mean_free_path_along_best_axis_1e-16_ohm_m2": 36.7, "resistivity_times_mean_free_path_along_worst_axis_1e-16_ohm_m2": 155}, "ground_state": {"method": "r²SCAN+rVV10", "program": "dft", "energy_above_hull_meV_per_atom": null, "magnetic_order": "antiferromagnetic"}, "notes_on_the_results": {"notes": ["The plasma frequency is 1.91 eV in the ab plane and 0.91 along c, with a root mean square of 1.65. On their own k-mesh, these sums have 0.59 states per eV and atom at the Fermi level.", "The resistivity times λ is 36.7 × 10⁻¹⁶ Ω m² in the ab plane and 155 along c, with a harmonic mean of 49.2.", "The remaining notes are on the crystal's structure and ground state.", "The spin density's absolute value adds up to 0.87 μB per formula unit, and the moments within atomic spheres, without their signs, to 0.03. Before it's relaxed, this state lies 11.7 meV per atom below the one without spin. Another pattern of the spins is too close in energy to rank, so the pattern is in doubt, and with it the bands near the Fermi level. DFT often gives a metal weak moments that the real one lacks, so this one's may not be real.", "The lowest ferrimagnetic state lies 4.6 meV per atom above this one, with the full k-points and before either is relaxed.", "In its magnetic order, a distortion strains the crystal by up to 0.3%, which is averaged out in the structure that is given.", "The energy above the hull has no value, since the competing phases weren't searched for spins that no one atom holds, which could lower them too. The crystal's state without spin lies at least 62 meV per atom above the hull, by our list of measured and predicted phases in the same method, and perhaps much more."]}, "run_times": {"this_property": ["r²SCAN+rVV10 single point with band energies, 5 runs (10 atoms, 392 k-points, spin-polarised): from 73 s (bands at 56 k-points) to 2.2 min (bands at 320 k-points) on 16 vCPUs (Intel Xeon), summing to 7.9 min.", "BoltzTraP2, band interpolation and Boltzmann transport, 3 runs (10 atoms, 10 bands): from 3 s (154 irreducible k-points) to 5 s (56 irreducible k-points) on 4 vCPUs (Intel Xeon), summing to 12 s.", "Together these used 2.1 vCPU-hours."]}}